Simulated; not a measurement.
{"formula": "C5H5N6NaO", "space_group": "P2_1/c", "property": "electric field gradients and quadrupole couplings", "method": {"name": "r²SCAN+rVV10", "program": "dft", "known_error": "In our tests on 74 crystals, 83 quadrupole couplings of various elements lay typically 10% from the measured ones, and within 25% four times in five, though small ones can be far off."}, "notes": ["The gradients are for atoms at rest. Vzz is the tensor's principal value of largest size. A coupling is the size of eQVzz/h, for the isotope's tabulated quadrupole moment Q (Stone, IAEA, INDC(NDS)-0833, 2021). A site's number counts its element's sites in the structure's order.", "Our tests had no ²H, and no ¹⁴N in a molecule. Where water or a CH₃, NH₃ or NH₄ group turns, a measured coupling is an average, and can be far smaller.", "The remaining notes are on the crystal's structure and ground state.", "The gap in r²SCAN+rVV10 is typically 20 to 30% too narrow, by our tests."], "caution": "Some of these results are doubtful; see the notes after them.", "structure": {"cell": {"a": 6.19, "b": 9.56, "c": 12.525, "beta": 103.75}, "sites": [["Na", "4e", 0.0731, 0.0464, 0.3634], ["C", "4e", 0.2126, 0.6611, 0.59], ["C", "4e", 0.3968, 0.1585, 0.8794], ["C", "4e", 0.4065, 0.5836, 0.604], ["C", "4e", 0.4125, 0.6376, 0.1117], ["C", "4e", 0.4159, 0.015, 0.6183], ["O", "4e", 0.0527, 0.6109, 0.3226], ["N", "4e", 0.2134, 0.6997, 0.095], ["N", "4e", 0.2345, 0.0945, 0.6096], ["N", "4e", 0.3105, 0.2252, 0.6216], ["N", "4e", 0.392, 0.202, 0.3768], ["N", "4e", 0.4, 0.5933, 0.8653], ["N", "4e", 0.471, 0.7244, 0.8634], ["H", "4e", 0.0616, 0.1655, 0.1544], ["H", "4e", 0.052, 0.6097, 0.5754], ["H", "4e", 0.1896, 0.6656, 0.3409], ["H", "4e", 0.2386, 0.1045, 0.8674], ["H", "4e", 0.4044, 0.0295, 0.1025]], "relaxed_in": "r²SCAN+rVV10", "starting_structure": "a measured one from the Crystallography Open Database"}, "values": {"sites": {"Na": {"Vzz_1e21_V_per_m2": 1.19, "asymmetry": 0.86, "Vzz_axis": "at 28° to its shortest bond (to O)", "isotope": "23Na", "quadrupole_coupling_size_MHz": 2.98, "highest_NQR_line_MHz": 1.66}, "C1": {"Vzz_1e21_V_per_m2": 3.93, "asymmetry": 0.5}, "C2": {"Vzz_1e21_V_per_m2": 3.93, "asymmetry": 0.55}, "C3": {"Vzz_1e21_V_per_m2": 3.07, "asymmetry": 0.01}, "C4": {"Vzz_1e21_V_per_m2": 2.51, "asymmetry": 0.39}, "C5": {"Vzz_1e21_V_per_m2": -1.33, "asymmetry": 0.83}, "O": {"Vzz_1e21_V_per_m2": -14.1, "asymmetry": 0.84, "isotope": "17O", "quadrupole_coupling_size_MHz": 8.71, "highest_NQR_line_MHz": 2.37}, "N1": {"Vzz_1e21_V_per_m2": -9.11, "asymmetry": 0.21, "isotope": "14N", "quadrupole_coupling_size_MHz": 4.5, "highest_NQR_line_MHz": 3.61}, "N2": {"Vzz_1e21_V_per_m2": -8.36, "asymmetry": 0.36, "isotope": "14N", "quadrupole_coupling_size_MHz": 4.13, "highest_NQR_line_MHz": 3.47}, "N3": {"Vzz_1e21_V_per_m2": -8.5, "asymmetry": 0.55, "isotope": "14N", "quadrupole_coupling_size_MHz": 4.2, "highest_NQR_line_MHz": 3.73}, "N4": {"Vzz_1e21_V_per_m2": -9.0, "asymmetry": 0.21, "isotope": "14N", "quadrupole_coupling_size_MHz": 4.45, "highest_NQR_line_MHz": 3.56}, "N5": {"Vzz_1e21_V_per_m2": -8.33, "asymmetry": 0.36, "isotope": "14N", "quadrupole_coupling_size_MHz": 4.12, "highest_NQR_line_MHz": 3.46}, "N6": {"Vzz_1e21_V_per_m2": -8.52, "asymmetry": 0.55, "isotope": "14N", "quadrupole_coupling_size_MHz": 4.21, "highest_NQR_line_MHz": 3.74}, "H1": {"Vzz_1e21_V_per_m2": 3.66, "asymmetry": 0.12, "isotope": "2H", "quadrupole_coupling_size_MHz": 0.253, "highest_NQR_line_MHz": 0.197}, "H2": {"Vzz_1e21_V_per_m2": 2.79, "asymmetry": 0.06, "isotope": "2H", "quadrupole_coupling_size_MHz": 0.193, "highest_NQR_line_MHz": 0.148}, "H3": {"Vzz_1e21_V_per_m2": 3.69, "asymmetry": 0.12, "isotope": "2H", "quadrupole_coupling_size_MHz": 0.255, "highest_NQR_line_MHz": 0.199}, "H4": {"Vzz_1e21_V_per_m2": 2.72, "asymmetry": 0.05, "isotope": "2H", "quadrupole_coupling_size_MHz": 0.188, "highest_NQR_line_MHz": 0.143}, "H5": {"Vzz_1e21_V_per_m2": 2.82, "asymmetry": 0.05, "isotope": "2H", "quadrupole_coupling_size_MHz": 0.195, "highest_NQR_line_MHz": 0.148}}}, "ground_state": {"method": "r²SCAN+rVV10", "program": "dft", "energy_above_hull_meV_per_atom": 229, "magnetic_order": "none"}, "notes_on_the_results": {"notes": ["Where the asymmetry is near 1, Vzz's sign and axis say little."]}, "run_times": {"this_property": ["r²SCAN+rVV10 single point with electric field gradients (72 atoms, 60 k-points): 27 s on 16 vCPUs (AMD EPYC)."]}}